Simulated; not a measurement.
{"formula": "ZrTi3Mo2", "space_group": "P4/mmm", "property": "plasma frequency and Fermi velocity", "method": {"name": "r²SCAN", "program": "The DFT code and BoltzTraP2 26.3.1", "known_error": "In our tests on 28 metals, its plasma frequencies missed the measured ones by 13% in the median and were mostly too high, most of all in the magnets Fe and FeSn, at 1.7 and 2.6 times the measured."}, "notes": ["BoltzTraP2 interpolated the bands from 1200 irreducible k-points. The sums over the Fermi surface are at 300 K, without spin–orbit coupling. The plasma frequency is Drude's, unscreened. All electrons are taken to have one mean free path λ, which isn't calculated. Correlations that make electrons heavier are left out."], "structure": {"cell": {"a": 3.227, "c": 9.956}, "sites": [["Zr", "1a", 0, 0, 0], ["Ti", "1d", 0.5, 0.5, 0.5], ["Ti", "2h", 0.5, 0.5, 0.2038], ["Mo", "2g", 0, 0, 0.339]], "relaxed_in": "r²SCAN", "starting_structure": "a calculated one from the Alexandria database"}, "values": {"plasma_frequency_eV": 4.55, "rms_fermi_velocity_1e5_m_per_s": 3.0, "resistivity_times_mean_free_path_1e-16_ohm_m2": 7.67, "lowest_plasma_frequency_eV": 3.21, "highest_plasma_frequency_eV": 5.09, "resistivity_times_mean_free_path_along_best_axis_1e-16_ohm_m2": 6.1, "resistivity_times_mean_free_path_along_worst_axis_1e-16_ohm_m2": 15.7}, "ground_state": {"method": "r²SCAN", "program": "dft", "energy_above_hull_meV_per_atom": 83, "magnetic_order": "none"}, "notes_on_the_results": {"notes": ["The plasma frequency is 5.09 eV in the ab plane and 3.21 along c, with a root mean square of 4.55. On their own k-mesh, these sums have 1.53 states per eV and atom at the Fermi level.", "The resistivity times λ is 6.10 × 10⁻¹⁶ Ω m² in the ab plane and 15.7 along c, with a harmonic mean of 7.67."]}, "run_times": {"this_property": ["r²SCAN single point with band energies, 5 runs (6 atoms, 432 k-points): from 9 s (bands at 84 k-points) to 18 s (bands at 320 k-points) on 4 vCPUs (AMD EPYC), summing to 70 s.", "r²SCAN single point with band energies, 2 runs (6 atoms, 432 k-points): 6 s (bands at 462 k-points) and 12 s (bands at 1,200 k-points) on 16 vCPUs (AMD EPYC).", "BoltzTraP2, band interpolation and Boltzmann transport, 4 runs (6 atoms, 8 bands): from 4 s (84 irreducible k-points) to 12 s (1,200 irreducible k-points) on 4 vCPUs (AMD EPYC), summing to 25 s.", "Together these used 11 vCPU-minutes."]}}